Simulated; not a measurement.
{"formula": "LiB6C", "space_group": "Amm2", "property": "piezoelectric response", "method": {"name": "r²SCAN, from the Berry phases and stresses of strained cells, the Born charges and the vibrations at Γ, at 0 K", "program": "dft", "known_error": "In our tests of r²SCAN on three crystals like wurtzite, d₃₃ was 2 to 20% from the measured one, and a soft crystal's coefficients, or those whose electrons' and atoms' parts largely cancel, can be much further off."}, "notes": ["The coefficients are the independent ones of one domain, in Voigt's notation, with x along a and y in the plane of a and b. e is for a held strain, and d for a free crystal. Both change sign in the inverted crystal.", "The remaining notes are on the crystal's structure and ground state.", "The gap in r²SCAN is typically 20 to 30% too narrow, by our tests."], "caution": "Some of these results are doubtful; see the notes after them.", "values": {"largest_longitudinal_e_C_per_m2": 0.29, "largest_longitudinal_d_pC_per_N": 0.9, "largest_shear_d_pC_per_N": 1.9, "size_of_hydrostatic_d_pC_per_N": 0.2, "largest_longitudinal_g_mV_m_per_N": 14.2, "largest_thickness_coupling_k2_percent": 0.3, "largest_shear_thickness_coupling_k2_percent": 0.9, "largest_clamped_film_e31f_C_per_m2": 0.34, "largest_harvesting_figure_GPa": 1.9, "e_C_per_m2": {"e15": 0.04, "e24": -0.3, "e31": 0.05, "e32": -0.23, "e33": 0.16}, "d_pC_per_N": {"d15": 0.1, "d24": -1.9, "d31": 0.1, "d32": -0.6, "d33": 0.3}, "elastic_constants_GPa": {"C11": 598, "C12": 15.7, "C13": 73.9, "C22": 388, "C23": 60.8, "C33": 588, "C44": 161, "C55": 278, "C66": 114}}, "structure": {"cell": {"a": 4.693, "b": 8.987, "c": 5.635}, "sites": [["Li", "4d", 0, 0.206, 0], ["B", "4c", 0.3171, 0, 0.0634], ["B", "4c", 0.3166, 0, 0.578], ["B", "4e", 0.5, 0.1694, 0.158], ["B", "4e", 0.5, 0.169, 0.4829], ["B", "8f", 0.1937, 0.0978, 0.3214], ["C", "4c", 0.146, 0, 0.8194]], "relaxed_in": "r²SCAN", "starting_structure": "a calculated one from the Materials Project"}, "ground_state": {"method": "r²SCAN", "program": "dft", "energy_above_hull_meV_per_atom": 0, "magnetic_order": "none"}, "notes_on_the_results": {"notes": ["The longitudinal e is largest in size along (x, y, z) = (0.00, 0.85, 0.53), at −0.29 C/m². Of that, +0.01 comes from the electrons with the atoms held, and −0.30 from the atoms' shifts.", "A plate's most nearly longitudinal thickness vibration has a coupling k² of up to 0.3%, with the plate's normal along (x, y, z) = (0.00, 0.87, 0.49). Along it, the static permittivity with the cell held is 7.1, and the stiffness against stretching is 397 GPa. A shear thickness vibration's k² is up to 0.9%, with the normal along b. Its motion is along (x, y, z) = (0.00, 0.00, 1.00), with an e of 0.30 C/m² in size and a stiffness at zero field of 161 GPa. The static permittivity along that normal is 7.0.", "In a film that its substrate holds in the plane, the transverse coefficient e₃₁,f, which is the charge on its faces for a stretch in the plane, is up to 0.34 C/m² in size, with the film's normal along (x, y, z) = (0.00, 0.90, 0.44). With that normal, e₃₁,f is +0.34 C/m² for a stretch along (x, y, z) = (0.00, −0.44, 0.90), against +0.05 for one across that. Of the +0.34, 0.00 comes from the electrons with the atoms held, and +0.34 from the atoms' shifts. The harvesting figure e₃₁,f²/ε is up to 1.9 GPa, with the normal along (x, y, z) = (0.00, 0.90, 0.44), where the film's relative permittivity is 7.1.", "In size, the largest longitudinal d is 0.9 pC/N, along (x, y, z) = (0.00, 0.84, 0.54). The largest voltage coefficient g of a plate with electrodes on its faces, which is d over the free crystal's permittivity, both along its normal, is 14.2 mV m/N, along (x, y, z) = (0.00, 0.84, 0.54). The largest shear coefficient of any cut is 1.9 pC/N in size, with the field along b, and the shear in a plane that contains the field. The hydrostatic coefficient, which is the polarisation that an equal pressure on all sides gives, is 0.2 pC/N in size. For a field along the polar axis, in whichever sense gives the larger result, the least of the three principal strain coefficients is −0.3 pC/N. That is no further from zero than its error of 0.8 pC/N, so its sign isn't settled."]}, "run_times": {"this_property": ["r²SCAN DFPT Γ-point phonons, permittivity and Born charges with their ground state (16 atoms, 120 k-points, further k-points of its own for the field's response): 23 s on 16 vCPUs (AMD EPYC).", "r²SCAN single point with Berry-phase polarisation (16 atoms, 7×7×7 k-mesh): 13 s on 4 vCPUs (AMD EPYC).", "r²SCAN single point with Berry-phase polarisation, 6 runs (16 atoms, 7×7×7 k-mesh): 6 to 9 s each on 16 vCPUs (AMD EPYC), summing to 44 s.", "Together these used 19 vCPU-minutes."]}}